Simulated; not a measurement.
{"formula": "Ba2MnTiO6", "space_group": "Fm-3m", "property": "magnetic ordering temperature, exchange couplings and magnons", "method": {"name": "r²SCAN+U (U = 1.7 eV on Mn and 1.4 eV on Ti) fit to collinear orders' energies, with a classical Monte Carlo", "program": "The DFT code and UppASD 6.0.2", "known_error": "On oxides and fluorides with a U it was mostly too low, and came within a quarter of the measured ordering temperature for 7 of 9 in our first test but only 1 of 11 in a second, where it gave 0.1 to 2 times the measured one, and it was far too high for a ferromagnetic iodide."}, "notes": ["The couplings are from the energies of collinear orders, with the relaxed crystal held. 10 runs were made, in cells of up to 40 atoms. The k-meshes have 16 to 36 points.", "The magnons are from linear spin-wave theory without anisotropy.", "The Curie–Weiss temperature is much rougher than an ordering temperature, and can have the wrong sign where couplings compete.", "A coupling's neighbours are the number of such pairs that an atom of its first site has, on average.", "With the same couplings, quantum spins S would have mean-field and Curie–Weiss temperatures (S + 1)/S times as large as these classical ones.", "With a U the couplings and magnons may still be too strong. Classical spins order too low, which can hide that in the temperature.", "The remaining notes are on the crystal's structure and ground state.", "In our tests on oxides, the gap in r²SCAN with a U missed measured ones by 0.5 eV on average, and was about as often too wide as too narrow.", "r²SCAN+U can choose the wrong magnetic order, or give one to a crystal that really has none."], "caution": "Some of these results are doubtful; see the notes after them.", "values": {"neel_temperature_K": null, "mean_field_temperature_K": 21, "curie_weiss_temperature_K": -100, "model_keeps_the_order": true, "magnon_bandwidth_meV": 10, "fastest_magnon_speed_km_per_s": 7.2, "slowest_magnon_speed_km_per_s": 0.79, "mean_spins_with_what_they_induce_μB": {"Mn": 3.0}, "chief_couplings": [{"pair": "Mn–Mn", "distance_Å": 5.59, "neighbours": 12, "spins": "half opposed", "J_meV": -1.71}, {"pair": "Mn–Mn", "distance_Å": 7.9, "neighbours": 6, "spins": "opposed", "J_meV": -0.89}]}, "structure": {"cell": {"a": 7.899}, "sites": [["Ba", "8c", 0.25, 0.25, 0.25], ["Mn", "4a", 0, 0, 0], ["Ti", "4b", 0.5, 0.5, 0.5], ["O", "24e", 0.2471, 0, 0]], "relaxed_in": "r²SCAN+U (U = 1.7 eV on Mn and 1.4 eV on Ti)", "starting_structure": "a calculated one from the Alexandria database"}, "ground_state": {"method": "r²SCAN+U", "program": "dft", "energy_above_hull_meV_per_atom": 64, "magnetic_order": "antiferromagnetic"}, "notes_on_the_results": {"notes": ["They are fitted to E = −Σ J e·e over pairs of unit vectors, so a positive J favours parallel spins. There are 2 couplings, out to 7.9 Å, which take in those of longer bonds. The fit misses the energies by 0.23 meV per spin, where those energies span 16 meV per spin. So large a misfit could hide weak couplings that matter, so the results are rough.", "All of one atom's couplings add up to: Mn +5.32 meV. In such a sum each counts as positive where it favours this order. In the model, parallel spins lie 16 meV per spin above this order, with the structure held.", "In the model this order is stable against every small turn, so no spiral, canting or other order lies lower.", "In a classical Monte Carlo (UppASD) it orders at 4.7 K, against 21 K in mean field. In two directions or three the order has next to no stiffness against a slow twist, since its couplings are weak there, or cancel. The Monte Carlo's figure then rests on what little holds the order together, and on the shape of the sample that was simulated, so it isn't given as a value. Whether and where the real crystal orders would also depend on quantum fluctuations and on the anisotropy, which is left out.", "The remaining notes are on the crystal's structure and ground state.", "The crystal lies 64 meV per atom above another structure of this formula, one from our own calculations in space group R3m.", "In rougher runs, whose k-points may differ, another magnetic order lies only 1.7 meV per Mn above the one that is given, and has a gap in r²SCAN+U that is about 0.5 eV narrower."]}, "run_times": {"this_property": ["r²SCAN+U single point, 8 runs (spin-polarised): from 14 s (20 atoms, 32 k-points) to 54 s (40 atoms, 16 k-points) on 4 vCPUs (AMD EPYC), summing to 3.5 min.", "r²SCAN+U single point, 2 runs (40 atoms, 16 k-points, spin-polarised): 8 to 19 s each on 16 vCPUs (AMD EPYC).", "UppASD, classical Heisenberg Monte Carlo temperature scan with the model's ground state and spin waves (2 spins and 18 couplings per cell, supercells of some thousands of spins): 33 s on 16 vCPUs (AMD EPYC).", "Together these used 30 vCPU-minutes."]}}